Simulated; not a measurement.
{"property": "hyperfine couplings of a paramagnetic defect, as ESR and ENDOR would see them", "host": "α-Al₂O₃", "formula": "Al2O3", "defect": "C on a site of O next to Zn on a site of Al", "symbol": "C_O–Zn_Al", "charge": 0, "spin_S": "1/2", "method": "Every coupling is calculated by DFT, and not measured, in the plane-wave PAW program VASP 6.6.1 (a patched build), with the tensors as in Szász, Hornos, Marsman and Gali (Phys. Rev. B 88, 075202). Each is under its method's name: the screened hybrid HSE06; DD-PBE0, an unscreened hybrid with a share of 1/ε∞ = 0.322 of exact exchange (with ε∞ from r²SCAN in our DFT code); the meta-GGA r²SCAN; or the GGA PBEsol. With less exact exchange a trapped carrier tends to spread further. The cell has 190 sites, on r²SCAN's lattice from our DFT code, with the Γ point alone, a cutoff of 400 eV and the PAW files Al_GW, C, O and Zn_GW. The starting structure and the spin came from an earlier search over sites, shapes and spins, in r²SCAN and HSE06 in our DFT code. HSE06 relaxed it at that spin, aiming at forces under 0.05 eV/Å. Each method was then made self-consistent at that one structure and spin, from HSE06's orbitals. The contact term includes VASP's perturbative term for the core's polarisation at C and O, which VASP finds with a GGA's potential in every method. It leaves out the frozen core's polarisation at Al and Zn. The calculation is scalar-relativistic, with no spin–orbit coupling, and so has no g shift and no orbital term. It has no vibrations either. Nuclear spins, moments and abundances are from EasySpin's table, after Stone (IAEA INDC(NDS)-0658 and 0650). For Zn the quadrupole moment is from Stone's later table (INDC(NDS)-0833).", "lab_check": "For nuclei other than transition-metal guests' own, the method passed its check against 73 measured couplings of 45 centres: HSE06's median error in a coupling's size was 7%, with 65 within 30%. DD-PBE0's was 7%, r²SCAN's 10% and PBEsol's 19%. HSE06's median error in 16 measured quadrupole couplings' sizes was 8%, and 58 of 71 centres had the point group of their source's model. Signs weren't checked, and many of the measured values were read from abstracts or from others' tables. Another 8 measured centres have no finished calculation.", "known_error": "In tests in HSE06 on a few centres, the largest coupling of the atom with the most spin changed by up to 7% in a cell twice as large (5 centres, in SiC, AlN, Si₃N₄ and HfO₂), by up to 3% with a higher cutoff and finer grids (9 centres), and by under 1% when relaxed further (10). In the first two of those tests, weaker couplings changed by up to 11% and 6%. All of those were at the Γ point. For five more centres in smaller cells of InGaZnO₄, In₂O₃ and ZnO, three of them at a mean-value point, the higher cutoff and finer grids changed none by over 4%. In narrower gaps the spin reaches further, and the errors are larger: for Se⁺ in Si, in PBEsol, 512 sites on a mesh changed the nearest Si's coupling by about 20%, and a weaker one by over a factor of two. Each PAW file was tested on a few small radicals or free ions, against all-electron X2C in PySCF in the same functional, with the coupling's operator by our own code. Each isotope below has VASP's error in a for the worst test with s-like spin, and for the worst with pure p or d spin, whose a comes from polarisation alone, where there was such a test. Those errors are percentages of the all-electron HSE06 value, and a positive one lies on the side away from zero. With p or d spin, much of r²SCAN's and PBEsol's difference from HSE06 in a is this error in the core's treatment, so b and the atoms' spins compare the functionals more fairly. The field gradients weren't tested in that way. Quadrupole couplings of B, Zn, Ga, Ge and In may be somewhat off. Searching 61 defects again, with three times the random moves, found a lower state at 7 of their 183 stable charges (4%).", "definitions": "Couplings are for H = S·A·I, with the state's whole spin S, and include the sign of the isotope's magnetic moment. The isotropic part a is the contact term. The axial part b is half of the dipolar principal value of largest size, so an axial tensor has a + 2b along its axis and a − b across it. At g = 2, 28.0 MHz splits a line by 1 mT. Vzz is the electric field gradient's principal value of largest size, and η is |Vxx − Vyy|/|Vzz|. In the methods other than HSE06, b and Vzz are from the principal values whose axes lie nearest to HSE06's. An atom's spin is the net spin, in electrons, of all the space that is nearer to it than to any other atom, so a vacancy's is shared among its neighbours. The parts by angular momentum are those within its PAW sphere, which misses much of a diffuse orbital and can take in some of a neighbour's. Places are in Å from the defect's middle. They and the axes are in the Cartesian frame of the primitive cell below. A small v is a vacancy.", "notes": ["In the search this charge was never the lowest, at any Fermi level in the gap, so it would be seen only out of equilibrium, as after light or irradiation.", "The quadrupole coupling of Al may be somewhat too small, through its PAW file."], "structure_in_HSE06": {"in_words": "One C lies 0.58 Å from a 4-fold site of O, with 1 O at 1.57 Å and 3 Al at 1.94 to 2.04 Å. One Zn lies on a 6-fold site of Al, with 5 O at 1.93 to 2.27 Å and 1 C at 2.46 Å. Those two atoms are 2.46 Å apart. Of the host's other atoms, these have drawn apart: O–Al from 1.97 to 2.76 Å.", "atoms_as_element_x_y_z_spin": ["C 0.52 0.59 0.94 0.68", "Zn -0.52 -0.59 -0.94 0.03", "O 0.97 -0.25 2.19 0.03", "O 1.25 -0.45 -1.70 0.01", "Al 1.94 0.79 -0.37 0.00", "O -1.56 0.91 -1.63 0.00", "O -1.38 -2.18 -1.68 0.00", "Al -0.85 -0.57 1.81 0.03", "Al -0.62 2.21 1.45 0.03", "O 0.10 -1.90 0.59 0.07", "O -2.19 -0.57 0.60 0.01", "O 0.86 2.28 2.76 0.05"]}, "spin_on_all_atoms_by_element": {"HSE06": {"Al": 0.07, "C": 0.69, "O": 0.21, "Zn": 0.03}, "DD-PBE0": {"Al": 0.07, "C": 0.7, "O": 0.2, "Zn": 0.03}, "r²SCAN": {"Al": 0.06, "C": 0.68, "O": 0.23, "Zn": 0.03}, "PBEsol": {"Al": 0.07, "C": 0.63, "O": 0.25, "Zn": 0.04}}, "isotopes": {"¹³C": {"I": "1/2", "γ/2π_MHz/T": 10.708, "natural_abundance_percent": 1.07, "tests_on_radicals": {"with s-like spin": {"all_electron_a_in_HSE06_MHz": 288, "VASP's_error_percent": {"HSE06": 1, "r²SCAN": 9, "PBEsol": 5}}, "with pure p spin": {"all_electron_a_in_HSE06_MHz": 83.2, "VASP's_error_percent": {"HSE06": 5, "r²SCAN": 40, "PBEsol": 19}}, "VASP's_error_in_b_in_HSE06_percent": 3}}, "⁶⁷Zn": {"I": "5/2", "γ/2π_MHz/T": 2.669, "Q_barn": 0.122, "natural_abundance_percent": 4.1, "tests_on_radicals": {"with s-like spin": {"all_electron_a_in_HSE06_MHz": 577, "VASP's_error_percent": {"HSE06": -2, "r²SCAN": -1, "PBEsol": 0}}, "VASP's_error_in_b_in_HSE06_percent": 3}}, "²⁷Al": {"I": "5/2", "γ/2π_MHz/T": 11.103, "Q_barn": 0.1466, "natural_abundance_percent": 100.0, "tests_on_radicals": {"with s-like spin": {"all_electron_a_in_HSE06_MHz": 640, "VASP's_error_percent": {"HSE06": -1, "r²SCAN": -5, "PBEsol": 0}}, "with pure p spin": {"all_electron_a_in_HSE06_MHz": -118, "VASP's_error_percent": {"HSE06": 4, "r²SCAN": 11, "PBEsol": -4}}, "VASP's_error_in_b_in_HSE06_percent": 0}}, "¹⁷O": {"I": "5/2", "γ/2π_MHz/T": -5.774, "Q_barn": -0.0256, "natural_abundance_percent": 0.038, "tests_on_radicals": {"with s-like spin": {"all_electron_a_in_HSE06_MHz": -275, "VASP's_error_percent": {"HSE06": 3, "r²SCAN": 15, "PBEsol": 6}}, "with pure p spin": {"all_electron_a_in_HSE06_MHz": -58.8, "VASP's_error_percent": {"HSE06": 5, "r²SCAN": 69, "PBEsol": 19}}, "VASP's_error_in_b_in_HSE06_percent": 2}}}, "about_the_shells": "No symmetry was imposed on the runs. The approximate point group has those of the crystal's operations that keep the nearby atoms within 0.07 Å (0.2 Å in a flexible network, if its bonds match), and the main spins and their couplings within 15%, in HSE06 or on a mesh if one was run. Spins and tensors are averaged over it, since the supercell and its k-point often have less symmetry than the defect. Where they split like nuclei by more than that, the group found is too low. A shell is the nuclei of one element that lie about as far from the defect's middle and whose principal values match within about 5% of the largest, by symmetry or by chance. Its values are their mean, and its place, neighbours and axis are those of one of them. Only the defect's own atoms, those with the most spin and the most strongly coupled are given, and none that lies nearly as close to the defect's image in the next cell. The values are for one frozen structure, whose spin can be gathered on fewer atoms than ESR finds. A real centre that hops or tunnels between like distortions shows their average, and one on another of the host's sites may differ.", "approximate_point_group": "C1", "shells": [{"nucleus": "¹³C", "count": 1, "role": "the defect's own and the one with the most spin in HSE06", "place_Å": "0.52 0.59 0.94", "neighbours": "1 O at 1.57 Å and 3 Al at 1.94 to 2.04 Å", "spin_on_each_atom": {"HSE06": 0.685, "DD-PBE0": 0.696, "r²SCAN": 0.676, "PBEsol": 0.63}, "spin_in_its_sphere_in_HSE06": {"s": 0.022, "p": 0.381}, "isotropic_a_MHz": {"HSE06": 65.6, "DD-PBE0": 69.6, "r²SCAN": 132, "PBEsol": 53.8}, "core's_part_of_a_in_HSE06_MHz": -80.1, "axial_b_MHz": {"HSE06": 71.2, "DD-PBE0": 72.0, "r²SCAN": 73.2, "PBEsol": 64.9}, "principal_values_in_HSE06_MHz": [208, -7.1, -4.15], "axis_of_b_in_HSE06": "0.31 0.86 0.40"}, {"nucleus": "⁶⁷Zn", "count": 1, "role": "the defect's own", "place_Å": "-0.52 -0.59 -0.94", "from_the_nearest_atom_with_the_most_spin_Å": 2.46, "neighbours": "4 O at 1.93 to 2.11 Å", "spin_on_each_atom": {"HSE06": 0.033, "DD-PBE0": 0.032, "r²SCAN": 0.035, "PBEsol": 0.041}, "spin_in_its_sphere_in_HSE06": {"p": 0.005, "d": 0.017}, "isotropic_a_MHz": {"HSE06": -0.75, "DD-PBE0": -1.13, "r²SCAN": -2.54, "PBEsol": 4.33}, "axial_b_MHz": {"HSE06": 3.5, "DD-PBE0": 3.39, "r²SCAN": 3.8, "PBEsol": 4.2}, "principal_values_in_HSE06_MHz": [6.25, -4.85, -3.64], "axis_of_b_in_HSE06": "0.33 0.57 0.75", "quadrupole_coupling_eQVzz/h_MHz": {"HSE06": 15.8, "DD-PBE0": 15.9, "r²SCAN": 16.1, "PBEsol": 15.7}, "η_in_HSE06": 0.22}, {"nucleus": "²⁷Al", "count": 1, "place_Å": "-0.62 2.21 1.45", "from_the_nearest_atom_with_the_most_spin_Å": 2.04, "neighbours": "5 O at 1.85 to 1.99 Å and 1 C at 2.04 Å", "spin_on_each_atom": {"HSE06": 0.032, "DD-PBE0": 0.032, "r²SCAN": 0.029, "PBEsol": 0.032}, "spin_in_its_sphere_in_HSE06": {"s": 0.006, "p": 0.012, "d": 0.007}, "isotropic_a_MHz": {"HSE06": 48.4, "DD-PBE0": 48.5, "r²SCAN": 44.5, "PBEsol": 50.8}, "axial_b_MHz": {"HSE06": 7.12, "DD-PBE0": 7.22, "r²SCAN": 6.75, "PBEsol": 6.68}, "principal_values_in_HSE06_MHz": [62.6, 41.6, 40.9], "axis_of_b_in_HSE06": "-0.66 0.69 0.30", "quadrupole_coupling_eQVzz/h_MHz": {"HSE06": -5.35, "DD-PBE0": -5.35, "r²SCAN": -5.29, "PBEsol": -5.44}, "η_in_HSE06": 0.53}, {"nucleus": "¹⁷O", "count": 1, "place_Å": "0.10 -1.90 0.59", "from_the_nearest_atom_with_the_most_spin_Å": 2.55, "neighbours": "3 Al at 1.82 to 2.03 Å and 1 Zn at 2.11 Å", "spin_on_each_atom": {"HSE06": 0.068, "DD-PBE0": 0.066, "r²SCAN": 0.07, "PBEsol": 0.08}, "spin_in_its_sphere_in_HSE06": {"s": 0.004, "p": 0.055}, "isotropic_a_MHz": {"HSE06": -35.0, "DD-PBE0": -35.9, "r²SCAN": -38.5, "PBEsol": -32.0}, "core's_part_of_a_in_HSE06_MHz": 9.0, "axial_b_MHz": {"HSE06": -11.4, "DD-PBE0": -11.1, "r²SCAN": -11.8, "PBEsol": -12.6}, "principal_values_in_HSE06_MHz": [-57.7, -23.7, -23.5], "axis_of_b_in_HSE06": "-0.05 0.94 -0.33", "quadrupole_coupling_eQVzz/h_MHz": {"HSE06": 1.8, "DD-PBE0": 1.82, "r²SCAN": 1.63, "PBEsol": 1.54}, "η_in_HSE06": 0.09}, {"nucleus": "¹⁷O", "count": 1, "place_Å": "0.86 2.28 2.76", "from_the_nearest_atom_with_the_most_spin_Å": 2.5, "neighbours": "4 Al at 1.83 to 1.98 Å", "spin_on_each_atom": {"HSE06": 0.054, "DD-PBE0": 0.052, "r²SCAN": 0.056, "PBEsol": 0.061}, "spin_in_its_sphere_in_HSE06": {"s": 0.003, "p": 0.043}, "isotropic_a_MHz": {"HSE06": -22.6, "DD-PBE0": -23.7, "r²SCAN": -25.2, "PBEsol": -18.3}, "core's_part_of_a_in_HSE06_MHz": 7.21, "axial_b_MHz": {"HSE06": -9.23, "DD-PBE0": -9.02, "r²SCAN": -9.7, "PBEsol": -10.0}, "principal_values_in_HSE06_MHz": [-41.1, -13.4, -13.4], "axis_of_b_in_HSE06": "0.22 0.51 0.84", "quadrupole_coupling_eQVzz/h_MHz": {"HSE06": 2.63, "DD-PBE0": 2.67, "r²SCAN": 2.54, "PBEsol": 2.35}, "η_in_HSE06": 0.32}, {"nucleus": "²⁷Al", "count": 1, "place_Å": "1.94 0.79 -0.37", "from_the_nearest_atom_with_the_most_spin_Å": 1.94, "neighbours": "5 O at 1.87 to 1.98 Å and 1 C at 1.94 Å", "spin_on_each_atom": {"HSE06": 0.0, "DD-PBE0": -0.001, "r²SCAN": -0.003, "PBEsol": 0.001}, "spin_in_its_sphere_in_HSE06": {"s": -0.004, "p": -0.005, "d": 0.002}, "isotropic_a_MHz": {"HSE06": -37.6, "DD-PBE0": -39.2, "r²SCAN": -41.1, "PBEsol": -32.7}, "axial_b_MHz": {"HSE06": -0.47, "DD-PBE0": -0.52, "r²SCAN": -0.64, "PBEsol": -0.4}, "principal_values_in_HSE06_MHz": [-38.5, -37.5, -36.7], "quadrupole_coupling_eQVzz/h_MHz": {"HSE06": -12.3, "DD-PBE0": -12.4, "r²SCAN": -12.1, "PBEsol": -12.0}, "η_in_HSE06": 0.24}, {"nucleus": "²⁷Al", "count": 1, "place_Å": "-0.85 -0.57 1.81", "from_the_nearest_atom_with_the_most_spin_Å": 2.0, "neighbours": "5 O at 1.80 to 2.03 Å and 1 C at 2.00 Å", "spin_on_each_atom": {"HSE06": 0.026, "DD-PBE0": 0.027, "r²SCAN": 0.024, "PBEsol": 0.025}, "spin_in_its_sphere_in_HSE06": {"s": 0.002, "p": 0.009, "d": 0.008}, "isotropic_a_MHz": {"HSE06": 18.3, "DD-PBE0": 18.4, "r²SCAN": 16.5, "PBEsol": 20.4}, "axial_b_MHz": {"HSE06": 5.65, "DD-PBE0": 5.74, "r²SCAN": 5.35, "PBEsol": 5.17}, "principal_values_in_HSE06_MHz": [29.6, 12.8, 12.6], "axis_of_b_in_HSE06": "-0.50 -0.54 0.67", "quadrupole_coupling_eQVzz/h_MHz": {"HSE06": 6.34, "DD-PBE0": 6.35, "r²SCAN": 6.26, "PBEsol": 6.37}, "η_in_HSE06": 0.95}, {"nucleus": "²⁷Al", "count": 1, "place_Å": "1.79 0.90 3.52", "from_the_nearest_atom_with_the_most_spin_Å": 2.89, "neighbours": "6 O at 1.83 to 1.98 Å", "spin_on_each_atom": {"HSE06": 0.006, "DD-PBE0": 0.006, "r²SCAN": 0.006, "PBEsol": 0.007}, "spin_in_its_sphere_in_HSE06": {"s": 0.002, "p": 0.003, "d": 0.001}, "isotropic_a_MHz": {"HSE06": 19.7, "DD-PBE0": 18.8, "r²SCAN": 20.7, "PBEsol": 24.0}, "axial_b_MHz": {"HSE06": 1.68, "DD-PBE0": 1.64, "r²SCAN": 1.7, "PBEsol": 1.8}, "principal_values_in_HSE06_MHz": [23.0, 18.4, 17.6], "axis_of_b_in_HSE06": "0.44 0.54 0.71", "quadrupole_coupling_eQVzz/h_MHz": {"HSE06": 3.7, "DD-PBE0": 3.74, "r²SCAN": 3.51, "PBEsol": 3.55}, "η_in_HSE06": 0.98}], "agreement_between_methods": {"about": "Each is against HSE06. The overlap is 1 − Σ|s − s′|/Σ(|s| + |s′|) over all atoms, and is 1 where their spins are the same. The counts and the mean are over the shells above that have a principal value of 5 MHz or more in HSE06, and the mean is of the changes' sizes, in the principal value whose axis lies nearest to that of HSE06's largest.", "DD-PBE0": {"overlap_of_the_atoms'_spins": 0.99, "shells_with_the_same_sign_of_a": "8 of 8", "same_strongest_shell": true, "mean_change_in_the_largest_principal_value_percent": 3}, "r²SCAN": {"overlap_of_the_atoms'_spins": 0.98, "shells_with_the_same_sign_of_a": "8 of 8", "same_strongest_shell": true, "mean_change_in_the_largest_principal_value_percent": 12}, "PBEsol": {"overlap_of_the_atoms'_spins": 0.95, "shells_with_the_same_sign_of_a": "7 of 8", "same_strongest_shell": true, "mean_change_in_the_largest_principal_value_percent": 20}}, "host_crystal": {"space_group": "R-3c", "primitive_cell_Å": ["-4.7596 0.0000 0.0000", "2.3798 -4.1219 0.0000", "-2.3798 1.3740 4.3321"], "supercell_matrix": [[-2, -3, -1], [0, 2, -1], [3, 0, -1]], "nearest_image_Å": 12.7}, "run_times": ["a rough start in PBEsol or PBEsol+U, an HSE06 relaxation, and the couplings in HSE06 and then in the three other methods, in VASP (190 atoms): 4,698 s on 16 vCPUs (AMD EPYC)."]}